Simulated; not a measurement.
{"formula": "Hf2NiN", "space_group": "Cmcm", "property": "plasma frequency and Fermi velocity", "method": {"name": "r²SCAN", "program": "The DFT code and BoltzTraP2 26.3.1", "known_error": "In our tests on 28 metals, its plasma frequencies missed the measured ones by 13% in the median and were mostly too high, most of all in the magnets Fe and FeSn, at 1.7 and 2.6 times the measured."}, "notes": ["BoltzTraP2 interpolated the bands from 307 irreducible k-points. The sums over the Fermi surface are at 300 K, without spin–orbit coupling. The plasma frequency is Drude's, unscreened. All electrons are taken to have one mean free path λ, which isn't calculated. Correlations that make electrons heavier are left out."], "values": {"plasma_frequency_eV": 3.94, "rms_fermi_velocity_1e5_m_per_s": 3.97, "resistivity_times_mean_free_path_1e-16_ohm_m2": 14.0, "lowest_plasma_frequency_eV": 3.37, "highest_plasma_frequency_eV": 4.36, "resistivity_times_mean_free_path_along_best_axis_1e-16_ohm_m2": 12.2, "resistivity_times_mean_free_path_along_worst_axis_1e-16_ohm_m2": 16.9}, "structure": {"cell": {"a": 3.186, "b": 15.847, "c": 4.419}, "sites": [["Hf", "4c", 0, 0.0895, 0.25], ["Hf", "4c", 0, 0.2959, 0.25], ["Ni", "4c", 0, 0.4601, 0.25], ["N", "4c", 0, 0.6976, 0.25]], "relaxed_in": "r²SCAN", "starting_structure": "a calculated one, made by putting other elements into a structure from the Materials Project or the Crystallography Open Database and relaxing it with the learned potential PET-OMat"}, "ground_state": {"method": "r²SCAN", "program": "dft", "energy_above_hull_meV_per_atom": 91, "magnetic_order": "none"}, "notes_on_the_results": {"notes": ["The plasma frequency is 4.36 eV along a, 4.02 along b and 3.37 along c, with a root mean square of 3.94. On their own k-mesh, these sums have 0.53 states per eV and atom at the Fermi level.", "The resistivity times λ is 12.2 × 10⁻¹⁶ Ω m² along a, 13.5 along b and 16.9 along c, with a harmonic mean of 14.0."]}, "run_times": {"this_property": ["r²SCAN single point with band energies, 2 runs (8 atoms, 400 k-points): 21 s (bands at 307 k-points) and 24 s (bands at 128 k-points) on 4 vCPUs (Intel Xeon 6975P-C).", "r²SCAN single point with band energies (8 atoms, 400 k-points, bands at 320 k-points): 24 s on 16 vCPUs (Intel Xeon Platinum 8375C).", "BoltzTraP2, band interpolation and Boltzmann transport, 2 runs (8 atoms, 6 bands): 5 s (128 irreducible k-points) and 5 s (307 irreducible k-points) on 4 vCPUs (AMD EPYC).", "Together these used 10 vCPU-minutes."]}}